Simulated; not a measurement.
{"formula": "Au2Zn2Sn", "space_group": "I4/mmm", "property": "Mössbauer parameters", "of": {"nucleus": "197Au"}, "method": {"name": "r²SCAN", "program": "dft", "known_error": "Those of linear gold(I) were 11 to 38% too small, and those of square-planar gold(III) up to 1.9 mm/s off, most of all where the measured one is near zero."}, "notes": ["Spin–orbit coupling is left out, which can move the gradients at and beside Au and Sn. In our tests it moved some heavy elements' by next to nothing, and Bi's in Bi₂Se₃ by over half.", "The line was fitted to shifts from −1.47 to +2.45 mm/s, so one outside that range may be further off."], "structure": {"cell": {"a": 3.795, "c": 13.003}, "sites": [["Au", "4e", 0, 0, 0.3906], ["Zn", "4d", 0, 0.5, 0.25], ["Sn", "2a", 0, 0, 0]], "relaxed_in": "r²SCAN", "starting_structure": "a calculated one from the Alexandria database"}, "values": {"sites": {"Au": {"isomer_shift_mm_per_s": null, "quadrupole_splitting_mm_per_s": -2.56, "Vzz_1e21_V_per_m2": -24.2, "asymmetry": 0, "Vzz_axis": "along c (towards a neighbouring Au)"}}}, "ground_state": {"method": "r²SCAN", "program": "dft", "energy_above_hull_meV_per_atom": 59, "magnetic_order": "none"}, "notes_on_the_results": {"notes": ["The parameters are for atoms at rest. Velocities are for the γ ray of 77.3 keV. The splitting has the sign of eQVzz, for the ground level's tabulated quadrupole moment Q of +547 mb (Stone, IAEA, INDC(NDS)-0833, 2021).", "At Au the isomer shift comes out as +3.63 mm/s.", "By Löwdin's projections in the DFT code, Au's d orbitals hold 9.71 electrons, and dxy + dx²−y² − (dxz + dyz)/2 − dz² is +0.02, with z along the axis of Vzz. These counts move charge from anions to cations, so they compare only between sites with like neighbours, and to about 0.03 electron. A positive imbalance makes Vzz more positive, but uneven p orbitals, which aren't counted, often outweigh it.", "The isomer shift is against a source in Pt, from the density at the nucleus by a straight line that is fitted to the measured shifts of 12 sites. It misses those by nearly a fifth of their range, so the shift isn't given as a value."]}, "run_times": {"this_property": ["r²SCAN single point with electric field gradients (5 atoms, 4,608 k-points): 46 s on 4 vCPUs (Intel Xeon).", "r²SCAN single point with electric field gradients on a coarser k-mesh as a check (5 atoms, 1,944 k-points): 19 s on 4 vCPUs (Intel Xeon).", "r²SCAN single point (5 atoms, 972 k-points): 12 s on 4 vCPUs (AMD EPYC).", "Together these used 5.1 vCPU-minutes."]}}